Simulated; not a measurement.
{"material": "amorphous Ge₃₁Ti₃₁Si₁₉Te₁₉ oxide", "family": "optical oxide films and glasses", "design": {"base": "Ge", "second": "Te", "second_percent": 19, "third": "Si", "third_percent": 19, "fourth": "Ti", "fourth_percent": 31}, "nominal_atomic_percent": {"Ge": 10.33, "O": 66.67, "Si": 6.33, "Te": 6.33, "Ti": 10.33}, "method": "One cell of this glass, which learned potentials quenched from the melt and DFT then relaxed. One cell's values scatter about the glass's. Springs kept the hot anions from pairing. So fast a quench leaves more disorder than a real glass has, and the composition may really crystallise or unmix. VASP then calculated the cells in r²SCAN+rVV10 at one k-point, without spin. A cell counts as relaxed if no force is over 0.15 eV/Å. A learned potential proposes how the ions follow a strain or a field, and directions in which it slides are pinned. That can leave one cell's modulus a fifth too high. The moduli are Voigt's averages, an upper bound. Neighbours are counted within 1.32 times the cation's usual distance to its three nearest anions, and their means are over the cations. The mean bond length averages each kind of bond's median. The formation energy is from the elements' crystals and molecules, whose runs had their own cutoff and k-meshes, with no correction. The electrons' responses are plain r²SCAN's. The spectrum is of independent electrons on a finer mesh, with the empty bands raised by HSE06's shift. Tauc's line is fitted where α is 30,000 to 200,000 per cm, and no gap is given where it ends well below the cells' lowest transitions. The index is at 633 nm, from ε∞ in a finite field, with that spectrum's dispersion.", "check_against_measurements": {"summary": "Against measurements on dense films and bulk glasses of oxides and oxynitrides, this method's mean error, and its root-mean-square error in a change, were: density 1% low and 5% (45 cases); Young's modulus 18% low and 21% (29 cases); index 1% high and 3% (34 cases); dielectric constant κ 3% low and 37% (76 cases); Tauc gap 13% low and 23% (31 cases, and 1 with no value). Over amorphous materials of all sorts, they were 1% high and 2% for 50 bond lengths, and 1% high and 13% for 53 coordination numbers. No formation energy or thermal conductivity was compared.", "properties": {"density": {"bar": "met", "least_change_taken_as_resolved": "12%"}, "Young's modulus": {"bar": "missed, with an error in a change of 21% (23% among films), against a bar of 11% and 64% for predicting no change", "least_change_taken_as_resolved": "26%"}, "refractive index": {"bar": "missed, with an error in a change of 4.1% among films, against a bar of 3.5% and 19% for predicting no change", "least_change_taken_as_resolved": "7%"}, "dielectric constant κ": {"bar": "missed, with an error in a change of 37% (45% among films), against a bar of 15% and 90% for predicting no change", "least_change_taken_as_resolved": "57%"}, "Tauc gap": {"bar": "missed, with an error in a change of 23%, against a bar of 9% and 39% for predicting no change", "least_change_taken_as_resolved": "26%"}, "mean bond length": {"bar": "missed, with an error in a change of 2.7% among films, against a bar of 2% and 22% for predicting no change", "least_change_taken_as_resolved": "4%"}, "mean coordination number": {"bar": "missed, with an error in a change of 13% (15% among films), against a bar of 10% and 69% for predicting no change", "least_change_taken_as_resolved": "17%"}}}, "atoms_in_the_cell": {"Ge": 10, "O": 66, "Si": 7, "Te": 6, "Ti": 10}, "density_g_per_cm3": 3.536, "youngs_modulus_gpa": 48.685, "mean_coordination": 4.212, "mean_bond_length_angstrom": 1.783, "formation_energy_ev_per_atom": -2.318, "static_dielectric_constant": 8.829, "refractive_index": 1.808, "tauc_gap_ev": 4.322, "bulk_modulus_gpa": 28.611, "shear_modulus_gpa": 20.012, "electronic_dielectric_constant": 3.155, "hse06_gap_between_levels_at_gamma_ev": 3.818, "failures": [], "structure_from_the_learned_potential": {"cubic_cell_side_angstrom": 11.448, "positions_angstrom": {"Ge": [[6.161, 8.152, 1.389], [0.631, 4.74, 10.415], [8.628, 8.804, 10.647], [3.22, 7.391, 0.846], [4.949, 7.654, 8.496], [10.504, 8.348, 2.939], [7.753, 6.621, 8.555], [3.749, 1.507, 9.828], [2.539, 2.75, 7.316], [5.795, 9.472, 5.931]], "O": [[2.053, 10.813, 2.195], [1.266, 1.623, 0.806], [1.961, 3.835, 11.047], [0.493, 10.612, 11.163], [11.366, 5.644, 0.241], [8.647, 5.287, 9.249], [7.754, 6.443, 6.824], [2.192, 0.656, 9.818], [8.385, 8.222, 8.977], [1.46, 4.082, 7.309], [7.408, 5.389, 4.258], [0.78, 3.134, 4.992], [3.092, 3.222, 2.054], [3.802, 2.026, 0.001], [5.102, 6.977, 4.391], [5.412, 4.866, 6.139], [9.411, 1.856, 4.435], [1.659, 8.076, 1.065], [8.689, 5.176, 1.363], [0.486, 6.329, 5.619], [3.28, 7.215, 8.239], [6.077, 6.507, 9.133], [3.541, 1.255, 3.757], [10.063, 4.369, 4.658], [5.064, 0.433, 9.415], [5.925, 3.775, 1.495], [5.102, 3.554, 3.948], [6.288, 6.526, 1.913], [6.493, 9.403, 2.564], [3.099, 5.06, 4.865], [1.421, 8.434, 9.861], [8.521, 10.821, 3.62], [5.504, 7.916, 6.809], [10.988, 8.83, 4.584], [1.817, 10.552, 5.232], [7.24, 9.026, 5.094], [0.452, 0.976, 3.315], [3.3, 10.632, 7.837], [2.396, 7.971, 4.25], [7.957, 3.245, 3.071], [4.524, 8.541, 0.924], [4.383, 9.817, 4.992], [5.919, 10.649, 7.23], [10.912, 0.777, 8.738], [7.557, 0.759, 1.284], [0.727, 8.715, 6.987], [3.583, 2.823, 8.725], [6.422, 1.18, 3.788], [10.919, 6.675, 2.77], [3.729, 2.764, 6.065], [10.151, 8.148, 11.102], [10.29, 4.764, 7.256], [5.045, 9.22, 9.269], [8.863, 1.616, 10.572], [10.095, 0.58, 1.265], [10.831, 3.77, 9.676], [1.193, 5.89, 9.234], [11.079, 9.507, 1.814], [8.75, 8.241, 3.076], [1.62, 1.245, 7.168], [7.191, 8.305, 11.437], [8.905, 2.799, 8.17], [11.071, 3.617, 2.274], [3.28, 6.672, 10.701], [3.359, 6.187, 2.097], [8.703, 10.584, 10.741]], "Si": [[9.68, 4.195, 8.625], [4.816, 10.607, 8.444], [4.291, 4.031, 5.264], [2.237, 7.093, 9.514], [8.806, 0.457, 0.325], [2.437, 2.719, 0.67], [7.762, 9.426, 3.563]], "Te": [[10.828, 7.778, 6.153], [2.711, 9.034, 5.812], [8.358, 3.597, 4.889], [1.372, 11.245, 8.374], [9.078, 1.002, 8.8], [4.812, 2.256, 2.545]], "Ti": [[3.452, 6.524, 3.842], [0.477, 0.074, 1.338], [11.071, 2.57, 3.744], [0.208, 4.552, 6.034], [7.978, 1.075, 3.101], [6.387, 6.266, 5.538], [0.394, 8.846, 11.447], [7.066, 4.888, 2.208], [2.118, 0.209, 3.718], [10.436, 5.251, 1.742]]}}, "structure_relaxed_by_dft": {"cubic_cell_side_angstrom": 11.481, "positions_angstrom": {"Ge": [[6.215, 8.163, 1.389], [0.608, 4.754, 10.45], [8.685, 8.813, 10.691], [3.252, 7.406, 0.84], [4.939, 7.659, 8.496], [10.566, 8.359, 2.982], [7.768, 6.67, 8.561], [3.692, 1.496, 9.827], [2.53, 2.787, 7.305], [5.797, 9.492, 5.939]], "O": [[2.059, 10.84, 2.267], [1.278, 1.607, 0.867], [1.921, 3.812, 11.069], [0.528, 10.643, 11.251], [11.4, 5.652, 0.27], [8.674, 5.338, 9.255], [7.775, 6.485, 6.823], [2.11, 0.677, 9.778], [8.422, 8.262, 9.004], [1.429, 4.109, 7.321], [7.447, 5.402, 4.263], [0.777, 3.163, 4.994], [3.122, 3.267, 2.022], [3.768, 2.002, 11.457], [5.116, 7.003, 4.398], [5.441, 4.906, 6.134], [9.435, 1.879, 4.455], [1.702, 8.117, 1.092], [8.737, 5.186, 1.387], [0.474, 6.346, 5.636], [3.272, 7.194, 8.26], [6.093, 6.533, 9.142], [3.525, 1.316, 3.749], [10.084, 4.39, 4.63], [5.012, 0.417, 9.433], [5.94, 3.795, 1.512], [5.094, 3.594, 3.934], [6.343, 6.544, 1.956], [6.552, 9.419, 2.559], [3.11, 5.112, 4.879], [1.442, 8.449, 9.906], [8.548, 10.859, 3.658], [5.509, 7.929, 6.809], [11.019, 8.832, 4.646], [1.85, 10.572, 5.282], [7.255, 9.055, 5.107], [0.458, 0.969, 3.377], [3.271, 10.68, 7.818], [2.399, 8.017, 4.24], [7.988, 3.257, 3.087], [4.578, 8.542, 0.904], [4.39, 9.831, 4.982], [5.902, 10.671, 7.244], [10.903, 0.785, 8.681], [7.6, 0.773, 1.304], [0.788, 8.702, 6.999], [3.561, 2.824, 8.726], [6.467, 1.214, 3.839], [10.98, 6.682, 2.797], [3.737, 2.813, 6.067], [10.223, 8.168, 11.122], [10.27, 4.732, 7.239], [4.989, 9.234, 9.265], [8.973, 1.592, 10.634], [10.138, 0.568, 1.33], [10.84, 3.799, 9.692], [1.172, 5.908, 9.27], [11.13, 9.522, 1.85], [8.806, 8.269, 3.115], [1.612, 1.277, 7.116], [7.257, 8.258, 11.473], [8.878, 2.814, 8.257], [11.12, 3.605, 2.275], [3.279, 6.666, 10.736], [3.42, 6.2, 2.092], [8.744, 10.592, 10.844]], "Si": [[9.68, 4.213, 8.646], [4.784, 10.63, 8.45], [4.305, 4.077, 5.266], [2.24, 7.096, 9.545], [8.865, 0.445, 0.362], [2.426, 2.714, 0.664], [7.804, 9.453, 3.584]], "Te": [[10.885, 7.791, 6.213], [2.738, 9.036, 5.811], [8.389, 3.612, 4.892], [1.356, 11.305, 8.297], [9.084, 1.018, 8.847], [4.804, 2.308, 2.531]], "Ti": [[3.461, 6.566, 3.838], [0.489, 0.046, 1.394], [11.103, 2.574, 3.755], [0.18, 4.566, 6.041], [8.003, 1.078, 3.125], [6.417, 6.3, 5.525], [0.434, 8.871, 0.002], [7.108, 4.902, 2.22], [2.128, 0.226, 3.781], [10.483, 5.253, 1.776]]}}, "run_times": ["melt and quench on the learned potential PET-MAD-S 1.6 (with VASP's single points, to correct its pressure), 6 runs (96 to 102 atoms): 12,506 to 14,632 s each on 4 vCPUs (AMD EPYC).", "r²SCAN+rVV10 relaxation in VASP, 6 runs (96 to 102 atoms): 1,491 to 5,481 s each on 16 vCPUs (AMD EPYC, Intel Xeon).", "r²SCAN response to a field in VASP, 4 runs (96 to 99 atoms): 1,585 to 4,109 s each on 16 vCPUs (AMD EPYC).", "r²SCAN response to a field in VASP (again, by damped steps, as the Born charges had missed their sum rule), 3 runs (96 to 99 atoms): 2,391 to 2,800 s each on 16 vCPUs (AMD EPYC).", "r²SCAN+rVV10 force constants in VASP, 4 runs (96 to 99 atoms): 1,259 to 1,741 s each on 16 vCPUs (AMD EPYC, Intel Xeon).", "r²SCAN+rVV10 elastic constants in VASP, 6 runs (96 to 102 atoms): 1,751 to 3,783 s each on 16 vCPUs (AMD EPYC).", "HSE06 levels in VASP, 4 runs (96 to 99 atoms): 239 to 346 s each on 16 vCPUs (AMD EPYC, Intel Xeon).", "r²SCAN optical spectrum in VASP, 4 runs (96 to 99 atoms): 642 to 2,001 s each on 16 vCPUs (AMD EPYC)."]}